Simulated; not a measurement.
{"formula": "SrNb4O6", "space_group": "P4/mmm", "property": "vacancy", "of": {"defect": "Sr vacancy", "charge": 0}, "method": {"name": "r²SCAN supercell, relaxed in a fixed cell", "program": "dft", "known_error": "In 25 pure metals the vacancy's energy was 0.3 eV from the measured one on average and up to 1.1 eV off; no alloy or metallic compound was checked, and of magnetic compounds only two oxides, whose O vacancies were 0.3 and 0.9 eV too high."}, "notes": ["It is in a supercell of 110 atoms that repeats every 9.3 Å.", "In the compound the chemical potential of Sr is at most its element's, and wherever it is lower, the vacancy costs less by as much."], "caution": "The crystal's structure or ground state is in some doubt; see the notes after the results.", "values": {"formation_energy_with_its_atom_put_in_its_element_eV": 2.93, "the_same_with_no_atom_moved_eV": 4.0, "element_as": "fcc Sr (space group Fm-3m, ferromagnetic in r²SCAN, unlike the real metal; the moments lower it by about 8 meV per atom)", "change_of_net_moment_muB": 0.0}, "structure": {"cell": {"a": 4.172, "c": 16.238}, "sites": [["Sr", "2g", 0, 0, 0.125], ["Nb", "1c", 0.5, 0.5, 0], ["Nb", "1d", 0.5, 0.5, 0.5], ["Nb", "2h", 0.5, 0.5, 0.2485], ["Nb", "4i", 0, 0.5, 0.3685], ["O", "2e", 0, 0.5, 0.5], ["O", "2f", 0, 0.5, 0], ["O", "2g", 0, 0, 0.3738], ["O", "2h", 0.5, 0.5, 0.119], ["O", "4i", 0, 0.5, 0.2378]], "relaxed_in": "r²SCAN", "starting_structure": "a calculated one from the Materials Project"}, "ground_state": {"method": "r²SCAN", "program": "dft", "energy_above_hull_meV_per_atom": 12, "magnetic_order": "none"}, "notes_on_the_results": {"notes": ["Relaxing moves the nearest atoms: 12 O by 0.11 Å outwards on average.", "A learned potential (PET-OMat) gave DFT its first guess, and found no other low minimum by pushing the atoms around this vacancy.", "The remaining notes are on the crystal's structure and ground state.", "Another structure of this formula, in space group P4/mmm too but with its atoms arranged differently, lies 7 meV per atom below the crystal."]}, "run_times": {"this_property": ["The learned potential PET-OMat, relaxations of a supercell with a vacancy (109 atoms, 1 defect position): 55 s on 16 vCPUs (AMD EPYC).", "r²SCAN relaxation in a fixed cell, 2 runs (12 k-points, 5 steps): 91 s (109 atoms) and 1.9 min (110 atoms) on 16 vCPUs (AMD EPYC).", "r²SCAN single point, 5 runs: from 71 s (109 atoms, 12 k-points) to 14 min (109 atoms, 120 k-points) on 16 vCPUs (AMD EPYC), summing to 22 min.", "r²SCAN single point (22 atoms, 60 k-points): 15 s on 4 vCPUs (AMD EPYC).", "Together these used 7.0 vCPU-hours.", "Its runs, timed or not, include those on the perfect crystal, but not any shared ones behind its element's energy."]}}